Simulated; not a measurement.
{"step": "Al(N(CH3)2)2(Cp)* → Al(N(CH3)2)(Cp)* + N(CH3)2*", "abbreviations": {"Cp": "cyclopentadienyl, C5H5"}, "face": "RhAl(110)", "about": "Part of a network of reactions for the thermal atomic layer deposition of RhAl on itself. The slab was cut from the crystal at rev-vdW-DF2's lattice (a = 2.990 Å), and is 6.4 Å thick, with its lowest 50% of atoms held and Al and Rh outermost. In rev-vdW-DF2 it had the lowest surface energy of 8 endings of 5 low-index faces that aren't polar, each in its smallest cell, at chemical potentials midway between those of the film's equilibria with its two neighbouring solids. In rev-vdW-DF2's tests of this slab with Cl, CO and an adatom, a finer k-mesh than the energies' moved an energy of adsorption by up to 0.04 eV (2.3%), a wider cell (where the site was the same) by 0.009 eV (0.5%), and more held layers by 0.06 eV (3.7%), where the percentages are of those energies' mean size.", "method": "Plane-wave PAW DFT in our DFT code. rev-vdW-DF2 made the structures and vibrations, from starts that learned potentials proposed, and r²SCAN+rVV10, optB88-vdW and RPBE are single points on those structures. optB88-vdW is close kin to rev-vdW-DF2, so their agreement shows little, and RPBE has no dispersion, so it binds large fragments too weakly. A star marks what is adsorbed. Each fragment is alone in its cell on a clean face, where a film that grows is crowded and rough. Energies are electronic, with no zero-point energy unless they say so. The slab is Al56Rh56, with its lowest 56 atoms held, in a cell of 1.77 nm² by 25 Å, with a dipole correction. Its k-mesh is 2×2 shifted for structures and 2×2 shifted for energies, which are extrapolated from a Gaussian smearing of 0.2 eV. Each energy had a search for lower electronic states. rev-vdW-DF2's also tested for a magnet, and the other methods have spin only where it found one. Wavenumbers are with the slab held still, so by the reduced mass the stretch of a bond to one of its atoms is too low, by up to about half where that atom is much the lighter. Reactants and products are each at their lowest found, and apart, from runs that aren't among those timed here. Free molecules and solids were relaxed in rev-vdW-DF2 too, in cells and meshes of their own, and each method has one cutoff for them and the slab. Atoms count as bonded within 1.22 times the sum of their covalent radii plus 0.1 Å, and hollows of different stacking aren't told apart.", "search": "The learned potential PET-MAD began 18 scans and 40 guesses with the bonds half made, and refined the lowest, which it also tried at 24 other places. Another learned potential climbed from 32 copies of the lowest tops. DFT tried 4 of the lowest paths, and a lower one may exist. Moves between sites and conformers are taken to be faster than the step. One calculator jumped between all these structures, which is the likely cause of any warning on its trajectory's energy.", "known_errors": ["Against 15 barriers of small molecules on Ru, Rh, Ir and NiAl, derived from measurements (three are those of functionals that match molecular beams, one of them RPBE), the mean absolute error was 0.41 eV (46% of the mean size) in rev-vdW-DF2, 0.50 (55%) in r²SCAN+rVV10, 0.35 (39%) in optB88-vdW and 0.16 (18%) in RPBE. On average rev-vdW-DF2 put the 7 from the gas 0.56 eV (77%) too low, the 5 splittings on the surface 0.29 eV (31%) too low and the 3 recombinations 0.28 eV (22%) too high. In rev-vdW-DF2, 29 differences between them of over 0.2 eV (0.87 on average) were 58% off, and 86% had the right sign. So rev-vdW-DF2 missed our pass mark (0.2 eV and 25%, with differences under 50% off and 85% right in sign). RPBE met it. Trends between faces are barely tested. No measured case had a halogen, a precursor or a large ligand, or was on Mo or a silicide.", "In all 26 whole reactions that were checked against tabulated enthalpies (of metal halides, carbonyls and RuO₄), all four methods put the way from the gaseous precursor to the film too far uphill, by a mean 1.6 to 1.9 eV a molecule (47% to 57% of the mean size). Their spread doesn't show this error, and how it's shared among the steps is unknown.", "A random 162 steps were searched again on PET-MAD alone, about three times as hard and from another seed. In rev-vdW-DF2 its top was over 0.1 eV lower (about 14% of a typical barrier) in 24, and that much higher in 11. Only 10 of the lower ones were converged saddles that lead to the products, and those were at most 0.5 eV lower.", "As a test of the program alone, VASP made r²SCAN+rVV10 single points on the same structures for 1099 steps of smaller fragments without spin. Its barriers differed from our DFT code's by a mean 0.004 eV (0.6% of their mean size), and by at most 0.03."], "outcome": "The top is a saddle that was converged on DFT's forces, with a negative curvature along its mode. DFT relaxations from its two sides gave the structures before and after it. Those could stop at 0.05 eV/Å, so either may be a shelf and no true minimum.", "top_above_the_reactants_eV": {"rev-vdW-DF2": 0.86, "r²SCAN+rVV10": 1.11, "optB88-vdW": 0.55, "RPBE": 0.28, "range": "0.83 eV, 119% of their mean size (0.56 eV without RPBE)"}, "top_above_the_free_molecule_eV": {"rev-vdW-DF2": -2.05, "r²SCAN+rVV10": -2.25, "optB88-vdW": -2.16, "RPBE": -0.01, "range": "2.24 eV, 138% of their mean size (0.20 eV without RPBE)", "signs": "too near zero to tell"}, "reaction_energy_eV": {"rev-vdW-DF2": 0.04, "r²SCAN+rVV10": 0.21, "optB88-vdW": -0.18, "RPBE": -0.57, "range": "0.78 eV, 312% of their mean size (0.39 eV without RPBE)", "signs": "differ"}, "rates": {"about": "By transition-state theory, at kT/h over the highest in free energy of the top and the two sides, with no tunnelling, diffusion or count of equivalent paths. Where two fragments meet, a constant is per site, and is to be multiplied by both coverages. The adsorbate's atoms vibrate harmonically on a rigid slab, with imaginary modes and those under 50 cm⁻¹ raised to that, which understates the entropy of what is loosely bound.", "°C": [200, 300, 400], "forward": {"rev-vdW-DF2_zero_point_change_to_the_top_eV": -0.05, "rev-vdW-DF2_prefactor_over_the_top_at_300_°C_per_s": "3.7e+14", "log10_rate_constant_per_s": {"rev-vdW-DF2": [5.9, 7.5, 8.6], "r²SCAN+rVV10": [3.2, 5.3, 6.7], "optB88-vdW": [9.2, 10.2, 10.9], "RPBE": [12.0, 12.5, 12.9], "range": [8.8, 7.2, 6.2], "range_without_RPBE": [6.0, 4.9, 4.2]}}, "backward": {"rev-vdW-DF2_zero_point_change_to_the_top_eV": -0.01, "rev-vdW-DF2_prefactor_over_the_top_at_300_°C_per_s": "2.8e+12", "log10_rate_constant_per_s": {"rev-vdW-DF2": [3.8, 5.3, 6.4], "r²SCAN+rVV10": [3.0, 4.7, 5.8], "optB88-vdW": [4.8, 6.1, 7.1], "RPBE": [3.5, 5.1, 6.2], "range": [1.8, 1.4, 1.3], "range_without_RPBE": [1.8, 1.4, 1.3]}}, "from_the_gas": {"about": "Of an ideal gas that is trapped at every collision, and then either leaves or takes this step, on 15 sites a nm².", "collisions_per_site_and_s_at_10_Pa": [6000.0, 5500.0, 5000.0], "log10_chance_per_collision": {"rev-vdW-DF2": [0.0, 0.0, 0.0], "r²SCAN+rVV10": [0.0, 0.0, 0.0], "optB88-vdW": [0.0, 0.0, 0.0], "RPBE": [-7.5, -7.4, -7.3], "range": [7.5, 7.4, 7.3], "range_without_RPBE": [0.0, 0.0, 0.0]}}}, "in_rev-vdW-DF2": {"apart": {"Al(N(CH3)2)2(Cp)*": "Al to 1 Al and 2 Rh; N to 1 Rh (×2); C to 1 Rh (×4)", "Al(N(CH3)2)(Cp)*": "Al to 2 Al and 2 Rh; N to 1 Al", "N(CH3)2*": "N to 1 Al and 1 Rh"}, "along_the_path": {"before": {"eV_against_the_top_on_the_structures_mesh": -0.68, "parting_Al1–N6_Å": 1.99, "bonded": "Al to 2 Al and 1 Rh; N to 1 Al (×2)"}, "top": {"eV_against_the_top_on_the_structures_mesh": 0.0, "parting_Al1–N6_Å": 3.25, "bonded": "Al to 1 Al and 1 Rh; N to 1 Al (×2)"}, "after": {"eV_against_the_top_on_the_structures_mesh": -0.42, "parting_Al1–N6_Å": 5.0, "bonded": "Al to 2 Al and 2 Rh; N to 1 Al and 1 Rh; N to 1 Al"}}, "at_the_top": {"bonds_to_the_slab_Å": {"Al1–Rh(s)": [2.38], "Al1–Al(s)": [2.82], "N6–Al(s)": [1.9], "N15–Al(s)": [2.09]}, "own_bonds_Å": {"C2–N6": 1.46, "N6–C7": 1.45, "Al1–N15": 1.96, "C11–N15": 1.48, "N15–C16": 1.48, "C20–C22": 1.4, "C22–C24": 1.41, "Al1–C26": 2.25, "C24–C26": 1.41, "Al1–C28": 2.13, "C20–C28": 1.43, "C26–C28": 1.46}, "bader_charge_e": -0.34, "bader_charges_e": {"Al1": 2.0, "C2": 0.33, "N6": -1.32, "C7": 0.32, "C11": 0.3, "N15": -1.49, "C16": 0.28, "C20": -0.07, "C22": -0.07, "C24": -0.08, "C26": -0.3, "C28": -0.41}, "work_function_eV": {"clean": 5.02, "with_it": 4.36}, "d_band_centre_of_the_bonded_atoms_when_clean_eV": -1.62, "largest_move_of_a_slab_atom_Å": 0.4, "wavenumbers_cm-1": "85i 39 55 70 76 90 113 131 138 153 162 176 191 200 209 232 242 255 265 309 339 342 351 409 453 480 510 572 605 723 747 765 817 824 843 888 889 915 978 999 1020 1027 1051 1056 1058 1070 1094 1104 1110 1129 1131 1202 1204 1238 1323 1355 1366 1369 1377 1392 1403 1408 1415 1421 1428 1437 1438 1441 1452 1455 2749 2838 2849 2864 2870 2884 2891 2923 2943 2946 2971 3079 3086 3093 3116 3134 3139", "structure_Å": "Al1 0.00 0.00 2.15; C2 -0.46 -4.17 3.02; H3 -1.15 -5.03 3.07; H4 0.49 -4.53 2.61; H5 -0.29 -3.84 4.07; N6 -1.01 -3.09 2.21; C7 -2.32 -2.73 2.71; H8 -3.03 -3.58 2.71; H9 -2.78 -1.92 2.08; H10 -2.28 -2.34 3.75; C11 2.05 -1.93 3.18; H12 1.48 -2.75 2.76; H13 1.77 -1.79 4.24; H14 3.12 -2.20 3.14; N15 1.82 -0.69 2.40; C16 2.75 0.34 2.90; H17 2.66 0.45 3.99; H18 3.80 0.04 2.67; H19 2.57 1.31 2.41; C20 -2.36 0.66 3.54; H21 -3.23 0.01 3.51; C22 -2.32 2.00 3.13; H23 -3.16 2.56 2.72; C24 -1.00 2.49 3.30; H25 -0.66 3.49 3.06; C26 -0.21 1.46 3.84; H27 0.79 1.58 4.25; C28 -1.05 0.28 3.98; H29 -0.81 -0.59 4.59; Al(s) 1.91 -1.02 0.34; Rh(s) -0.59 -0.14 -0.15; Al(s) -0.58 -2.71 0.40"}}, "notes": ["Whatever has over nine atoms other than H is in a wider cell than the rest. Each energy is taken against its own cell's clean slab.", "No barrier was sought between the gas and its adsorbed state."], "doubts": ["Some of these results are doubtful; see the notes after them."], "notes_on_the_results": {"doubts": ["Al(N(CH3)2)2(Cp)* has a ring that lies on the slab, and holds its Al by only one carbon, so it's well on the way to splitting."]}, "run_times": ["a search for a fragment's poses with the learned potential PET-MAD (141 atoms): 1,417 s on 16 vCPUs (AMD EPYC).", "a search for a step's saddles with the learned potential PET-MAD (141 atoms): 1,522 s on 16 vCPUs (Intel Xeon).", "rev-vdW-DF2 search for a saddle and its ends in our DFT code, with the learned potential PET-MAD choosing the steps, 2 runs (141 atoms): 1,119 to 1,453 s each on 16 vCPUs (AMD EPYC, Intel Xeon).", "rev-vdW-DF2 relaxation of a slab in our DFT code (112 atoms): 67 s on 16 vCPUs (AMD EPYC).", "rev-vdW-DF2 single point on a slab in our DFT code, with a search for lower electronic states, 3 runs (112 to 141 atoms): 44 to 496 s each on 16 vCPUs (AMD EPYC, Intel Xeon).", "r²SCAN+rVV10 single point on a slab in our DFT code, with a search for lower electronic states, 2 runs (112 to 141 atoms): 181 to 207 s each on 16 vCPUs (AMD EPYC).", "optB88-vdW single point on a slab in our DFT code, with a search for lower electronic states, 2 runs (112 to 141 atoms): 58 to 83 s each on 16 vCPUs (AMD EPYC).", "RPBE single point on a slab in our DFT code, with a search for lower electronic states, 2 runs (112 to 141 atoms): 38 to 45 s each on 16 vCPUs (AMD EPYC).", "searches for saddles and their ends with a learned potential, and not DFT (141 atoms): 17 s on one shared H100.", "rev-vdW-DF2 force constants of an adsorbate by finite differences in our DFT code, 5 runs (141 atoms): 883 to 1,434 s each on 16 vCPUs (AMD EPYC, Intel Xeon)."]}